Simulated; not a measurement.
{"formula": "Na5SnAs3", "space_group": "P2_1/c", "property": "refractive index and optical absorption", "method": {"name": "r²SCAN by independent particles, moved to HSE06's gap, without excitons, local fields, phonons or spin–orbit coupling", "program": "dft", "known_error": "In our tests on 54 crystals with direct gaps over 1.2 eV, it missed the refractive index measured below the gap by 3% on average, while Abbe numbers were about a quarter too high, and absorption near the edge was often only half the measured."}, "notes": ["The onsets share the error of HSE06's gap. In our tests on 150 semiconductors to which it gave 1 to 4 eV, HSE06 missed the measured gap by 0.3 eV on average, and was up to about 1 eV too narrow in ionic ones."], "caution": "Some of these results are doubtful; see the notes after them.", "values": {"refractive_index_at_long_wavelengths": 2.93, "electronic_permittivity": 8.57, "refractive_index_at_589_nm": 3.59, "refractive_index_at_589_nm_by_polarisation": {"along b": 3.29, "at 52° from c": 3.59, "at 21° from a": 3.85}, "birefringence_at_long_wavelengths": 0.079, "birefringence_at_589_nm": 0.564, "abbe_number": null, "onset_of_direct_absorption_at_1_per_μm_eV": 1.27, "onset_above_band_gap_eV": 0.14, "onset_of_direct_absorption_at_10_per_μm_eV": 1.82, "direct_absorption_at_589_nm_per_μm": 18, "efficiency_of_an_ideal_solar_cell_0.5_μm_thick_by_direct_absorption_percent": 28.9}, "structure": {"cell": {"a": 8.521, "b": 7.607, "c": 16.002, "beta": 121.66}, "sites": [["Na", "4e", 0.0059, 0.1604, 0.0821], ["Na", "4e", 0.0917, 0.0043, 0.7595], ["Na", "4e", 0.2544, 0.5225, 0.0872], ["Na", "4e", 0.3147, 0.6415, 0.7432], ["Na", "4e", 0.4104, 0.0393, 0.0886], ["Sn", "4e", 0.3379, 0.1471, 0.4098], ["As", "4e", 0.0587, 0.2317, 0.9171], ["As", "4e", 0.3326, 0.7064, 0.9288], ["As", "4e", 0.3616, 0.2466, 0.2612]], "relaxed_in": "r²SCAN", "starting_structure": "a measured one from the Crystallography Open Database"}, "ground_state": {"method": "r²SCAN", "program": "dft", "energy_above_hull_meV_per_atom": 0, "magnetic_order": "none"}, "notes_on_the_results": {"notes": ["Every transition is moved up by 0.13 eV, which makes the least direct gap 1.13 eV, as in HSE06. That is also its band gap.", "The transition across r²SCAN's least direct gap, at Γ, is allowed: its Kane energy 2|p|²/m is 2.47 eV, as a mean over polarisations. Another strong transition lies only 0.12 eV higher, and isn't counted.", "Some polarisation reaches 1 per μm at 1.17 eV, and at 1.50 eV all of them do, a spread of 0.33 eV. The first polarisation lies along b and the last at 13° from a, 90° apart.", "Up to 8 eV, the mean ε₂, smoothed by 0.1 eV, has peaks of 7.1 at 2.3 eV, 9.5 at 3.2 eV, 10 at 4.1 eV and 11 at 4.9 eV.", "Light of 589 nm lies above the direct gap, so the index there is the real part of a complex one, which we haven't tested and which can change fast with the wavelength. The mean index doesn't rise from 656 nm to 486, where it is 3.55 and 3.28, so it has no Abbe number.", "Sunlight (AM1.5G) offers 43.3 mA/cm² above the band gap of 1.13 eV, of which a film 500 nm thick on a mirror, with no reflection at its front, absorbs 37.6. With only the radiative loss of a perfect absorber with that gap, a film's efficiency would be 28.9%.", "Spin–orbit coupling, which is left out, narrows the least direct gap by 0.06 eV, and may move the onsets by as much.", "The remaining notes are on the crystal's structure and ground state.", "At its size, the gap in r²SCAN is typically 20 to 40% too narrow, by our tests, and can be under half the real one."]}, "run_times": {"this_property": ["HSE06 single point with band energies (36 atoms, 12 k-points, bands at 8 k-points): 61 s on 32 vCPUs (AMD EPYC).", "r²SCAN single point with independent-particle optics (36 atoms, 36 k-points, 18-point k-mesh for the optics, 369 bands, k·p interpolation between the k-points): 79 s on 16 vCPUs (AMD EPYC).", "r²SCAN single point with independent-particle optics (36 atoms, 36 k-points, 1 k-point for the optics, 53 empty bands): 37 s on 16 vCPUs (AMD EPYC).", "Together these used 63 vCPU-minutes."]}}